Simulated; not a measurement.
{"formula": "Rh2CuSn", "space_group": "Fm-3m", "property": "formation and cohesive energy", "units": {"formation energy": "eV per atom", "cohesive energy": "eV per atom"}, "notes": ["The measured volume is a single paper's, mostly at room temperature, and other papers' can differ from it by 1 or 2%.", "These energies are for 0 K, without zero-point motion, and without spin–orbit coupling unless their method names it.", "The starting structure is a measured one from the Crystallography Open Database, with 4 atoms in the primitive cell.", "A method without structure_from relaxed the crystal itself. Its time sums all of its runs on this crystal, with any search of magnetic orders. A method with structure_from starts from that ground state, whose runs its time leaves out, and so does one with relaxed_again_from, which then relaxes the crystal by its own method. Runs on elements and free atoms, which many crystals share, are mostly left out too. Machines differ, so like runs' times can differ severalfold. K-points are counted before symmetry."], "notes_on_several_methods": [{"methods": ["r²SCAN", "r²SCAN+D3", "r²SCAN+D4", "r²SCAN, corrected for spin–orbit coupling"], "note": "r²SCAN puts grey tin, the reference for Sn, too far below white tin, so a metal's formation energy can be about 0.1 eV too high for each Sn atom."}], "calculated": {"learned potentials": [{"method": "MACE-MPA-0 (a learned potential that was trained on PBE), at its own relaxed structure and not DFT's", "program": "UPET 0.3.1; MACE 0.3.16; ASE 3.30", "values": {"formation energy": -0.36}, "vCPU_hours": 0.45, "longest_run": "The learned potentials MACE-MPA-0, PET-MAD, PET-OMat and PET-OMATPES, relaxation in each (16 atoms): 29 s on 4 vCPUs (Intel Xeon)", "time_is_shared_with": ["PET-MAD", "PET-OMATPES", "PET-OMat"]}, {"method": "PET-MAD (a learned potential that was trained on r²SCAN), at its own relaxed structure and not DFT's", "program": "UPET 0.3.1; MACE 0.3.16; ASE 3.30", "values": {"formation energy": -0.376}, "vCPU_hours": 0.45, "longest_run": "The learned potentials MACE-MPA-0, PET-MAD, PET-OMat and PET-OMATPES, relaxation in each (16 atoms): 29 s on 4 vCPUs (Intel Xeon)", "time_is_shared_with": ["PET-OMATPES", "PET-OMat", "MACE-MPA-0"]}, {"method": "PET-OMat (a learned potential that was trained on PBE), at its own relaxed structure and not DFT's", "program": "UPET 0.3.1; MACE 0.3.16; ASE 3.30", "values": {"formation energy": -0.339}, "vCPU_hours": 0.45, "longest_run": "The learned potentials MACE-MPA-0, PET-MAD, PET-OMat and PET-OMATPES, relaxation in each (16 atoms): 29 s on 4 vCPUs (Intel Xeon)", "time_is_shared_with": ["PET-MAD", "PET-OMATPES", "MACE-MPA-0"]}, {"method": "PET-OMATPES (a learned potential that was trained on r²SCAN), at its own relaxed structure and not DFT's", "program": "UPET 0.3.1; MACE 0.3.16; ASE 3.30", "values": {"formation energy": -0.36}, "vCPU_hours": 0.45, "longest_run": "The learned potentials MACE-MPA-0, PET-MAD, PET-OMat and PET-OMATPES, relaxation in each (16 atoms): 29 s on 4 vCPUs (Intel Xeon)", "time_is_shared_with": ["PET-MAD", "PET-OMat", "MACE-MPA-0"]}], "the local density approximation": [{"method": "LDA", "program": "our DFT code", "notes": ["Its PAW files were made for PBE, and in tests two programs' LDA formation energies typically differed by 0.01 eV per atom, and by 0.02 in oxides."], "values": {"formation energy": -0.342}, "volume_above_measured_percent": -3.4, "vCPU_hours": 0.043, "longest_run": "Our DFT code, LDA relaxation (4 atoms, 16×16×16 k-mesh, 3 steps): 10 s on 4 vCPUs (Intel Xeon)"}], "GGAs": [{"method": "AM05", "program": "VASP 6.6.1", "values": {"formation energy": -0.362}, "volume_above_measured_percent": -1.4}, {"method": "BLYP", "program": "our DFT code", "values": {"formation energy": -0.217}, "volume_above_measured_percent": 9.3, "vCPU_hours": 0.043, "longest_run": "Our DFT code, BLYP relaxation (4 atoms, 15×15×15 k-mesh, 2 steps): 8 s on 4 vCPUs (Intel Xeon)"}, {"method": "PBE", "program": "VASP 6.6.1", "values": {"formation energy": -0.329}, "volume_above_measured_percent": 3.4}, {"method": "PBE", "program": "our DFT code", "values": {"formation energy": -0.33}, "volume_above_measured_percent": 3.4, "vCPU_hours": 0.047, "longest_run": "Our DFT code, PBE relaxation (4 atoms, 15×15×15 k-mesh, 4 steps): 12 s on 4 vCPUs (Intel Xeon)"}, {"method": "PBEsol", "program": "our DFT code", "values": {"formation energy": -0.35}, "volume_above_measured_percent": -0.9, "vCPU_hours": 0.042, "longest_run": "Our DFT code, PBEsol relaxation (4 atoms, 15×15×15 k-mesh, 4 steps): 11 s on 4 vCPUs (Intel Xeon)"}, {"method": "PBEsol", "program": "VASP 6.6.1", "values": {"formation energy": -0.348}, "volume_above_measured_percent": -0.9}, {"method": "revPBE", "program": "our DFT code", "values": {"formation energy": -0.323}, "volume_above_measured_percent": 5.1, "vCPU_hours": 0.042, "longest_run": "Our DFT code, revPBE relaxation (4 atoms, 15×15×15 k-mesh, 4 steps): 11 s on 4 vCPUs (Intel Xeon)"}, {"method": "RPBE", "program": "our DFT code", "values": {"formation energy": -0.321}, "volume_above_measured_percent": 5.8, "vCPU_hours": 0.042, "longest_run": "Our DFT code, RPBE relaxation (4 atoms, 15×15×15 k-mesh, 2 steps): 9 s on 4 vCPUs (Intel Xeon)"}], "GGAs with dispersion forces": [{"method": "BEEF-vdW", "program": "VASP 6.6.1", "values": {"formation energy": -0.353}, "volume_above_measured_percent": 5.2}, {"method": "optB86b-vdW", "program": "VASP 6.6.1", "values": {"formation energy": -0.337}, "volume_above_measured_percent": 1.2}, {"method": "optB88-vdW", "program": "VASP 6.6.1", "values": {"formation energy": -0.311}, "volume_above_measured_percent": 3.4}, {"method": "PBE+D3", "program": "our DFT code", "values": {"formation energy": -0.368}, "volume_above_measured_percent": -0.2, "vCPU_hours": 0.043, "longest_run": "Our DFT code, PBE+D3 relaxation (4 atoms, 15×15×15 k-mesh, 4 steps): 11 s on 4 vCPUs (Intel Xeon)"}, {"method": "rev-vdW-DF2", "program": "VASP 6.6.1", "values": {"formation energy": -0.331}, "volume_above_measured_percent": 1.6}, {"method": "revPBE+D3", "program": "our DFT code", "values": {"formation energy": -0.387}, "volume_above_measured_percent": -1.9, "vCPU_hours": 0.048, "longest_run": "Our DFT code, revPBE+D3 relaxation (4 atoms, 16×16×16 k-mesh, 4 steps): 12 s on 4 vCPUs (Intel Xeon)"}, {"method": "rVV10", "program": "VASP 6.6.1", "values": {"formation energy": -0.296}, "volume_above_measured_percent": 5.9}, {"method": "vdW-DF-cx", "program": "VASP 6.6.1", "values": {"formation energy": -0.346}, "volume_above_measured_percent": -0.3}, {"method": "vdW-DF2", "program": "VASP 6.6.1", "values": {"formation energy": -0.203}, "volume_above_measured_percent": 13.2}, {"method": "vdW-DF3-opt2", "program": "VASP 6.6.1", "values": {"formation energy": -0.329}, "volume_above_measured_percent": 1.2}, {"method": "BEEF-vdW, with its ensemble's spread", "program": "VASP 6.6.1", "relaxed_again_from": "r²SCAN", "uncertainty_of_the_calculation": {"formation energy": 0.09}, "values": {"formation energy": -0.353}}], "meta-GGAs": [{"method": "LAK", "program": "VASP 6.6.1", "values": {"formation energy": -0.332}, "volume_above_measured_percent": 6.2}, {"method": "MS2", "program": "VASP 6.6.1", "values": {"formation energy": -0.38}, "volume_above_measured_percent": -0.9}, {"method": "OFR2", "program": "VASP 6.6.1", "notes": ["In our tests this functional took one or more elements, which it isn't run on, to energies that seem too low by over 0.1 eV per atom. A compound could do the same."], "values": {"formation energy": -0.326}, "volume_above_measured_percent": -0.8}, {"method": "r²SCAN", "program": "our DFT code", "values": {"formation energy": -0.368, "cohesive energy": 4.88}, "volume_above_measured_percent": 0.4, "vCPU_hours": 0.06, "longest_run": "Our DFT code, r²SCAN relaxation (4 atoms, 15×15×15 k-mesh, 4 steps): 17 s on 4 vCPUs (AMD EPYC)"}, {"method": "r²SCAN", "program": "VASP 6.6.1", "values": {"formation energy": -0.363, "cohesive energy": 4.85}, "volume_above_measured_percent": 0.5}, {"method": "r²SCAN", "program": "ABINIT 10.8.3", "values": {"formation energy": -0.366}, "volume_above_measured_percent": 0.6}, {"method": "r²SCAN+D3", "program": "our DFT code", "values": {"formation energy": -0.392}, "volume_above_measured_percent": -1.2, "vCPU_hours": 0.058, "longest_run": "Our DFT code, r²SCAN+D3 relaxation (4 atoms, 15×15×15 k-mesh, 4 steps): 13 s on 4 vCPUs (Intel Xeon)"}, {"method": "r²SCAN+D4", "program": "our DFT code", "values": {"formation energy": -0.381}, "volume_above_measured_percent": -0.7, "vCPU_hours": 0.051, "longest_run": "Our DFT code, r²SCAN+D4 relaxation (4 atoms, 15×15×15 k-mesh, 4 steps): 13 s on 4 vCPUs (Intel Xeon)"}, {"method": "r²SCAN+rVV10", "program": "our DFT code", "values": {"formation energy": -0.387, "cohesive energy": 5.2}, "volume_above_measured_percent": -0.7, "vCPU_hours": 0.066, "longest_run": "Our DFT code, r²SCAN+rVV10 single point (4 atoms, 8×8×8 k-mesh, spin-polarised, light settings): 7 s on 4 vCPUs (Intel Xeon)"}, {"method": "SCAN", "program": "VASP 6.6.1", "values": {"formation energy": -0.341}, "volume_above_measured_percent": -0.4}, {"method": "r²SCAN+rVV10, corrected for spin–orbit coupling", "program": "our DFT code", "structure_from": "r²SCAN+rVV10", "spin_orbit_shift_from": {"formation energy": "r²SCAN+rVV10+SOC in our DFT code", "cohesive energy": "r²SCAN+rVV10+SOC in our DFT code"}, "values": {"formation energy": -0.384}, "vCPU_hours": 0.027, "longest_run": "Our DFT code, r²SCAN+rVV10+SOC single point with density of states (4 atoms, 13×13×13 k-mesh): 6 s on 16 vCPUs (AMD EPYC)"}, {"method": "r²SCAN, corrected for spin–orbit coupling", "program": "our DFT code", "structure_from": "r²SCAN", "spin_orbit_shift_from": {"formation energy": "r²SCAN+SOC in our DFT code", "cohesive energy": "r²SCAN+SOC in our DFT code"}, "values": {"formation energy": -0.364}, "vCPU_hours": 0.036, "longest_run": "Our DFT code, r²SCAN+SOC single point with density of states (4 atoms, 13×13×13 k-mesh): 8 s on 16 vCPUs (AMD EPYC)"}], "hybrid functionals": [{"method": "B3LYP", "program": "our DFT code", "values": {"formation energy": -0.425}, "volume_above_measured_percent": 4.9, "vCPU_hours": 1.0, "longest_run": "Our DFT code, B3LYP relaxation (4 atoms, 7×7×7 k-mesh, 5 steps): 91 s on 16 vCPUs (Intel Xeon)"}, {"method": "HSE06", "program": "our DFT code", "values": {"formation energy": -0.542}, "volume_above_measured_percent": -0.1, "vCPU_hours": 0.99, "longest_run": "Our DFT code, HSE06 relaxation (4 atoms, 7×7×7 k-mesh, 4 steps): 81 s on 16 vCPUs (AMD EPYC)"}, {"method": "HSE06+D3", "program": "our DFT code", "values": {"formation energy": -0.622}, "volume_above_measured_percent": -4.4, "vCPU_hours": 0.96, "longest_run": "Our DFT code, HSE06+D3 relaxation (4 atoms, 7×7×7 k-mesh, 5 steps): 74 s on 16 vCPUs (AMD EPYC)"}, {"method": "HSEsol", "program": "our DFT code", "values": {"formation energy": -0.555}, "volume_above_measured_percent": -2.8, "vCPU_hours": 1.2, "longest_run": "Our DFT code, HSEsol relaxation (4 atoms, 7×7×7 k-mesh, 5 steps): 1.7 min on 16 vCPUs (AMD EPYC)"}, {"method": "PBE0", "program": "our DFT code", "values": {"formation energy": -0.574}, "volume_above_measured_percent": -0.1, "vCPU_hours": 0.85, "longest_run": "Our DFT code, PBE0 relaxation (4 atoms, 7×7×7 k-mesh, 4 steps): 66 s on 16 vCPUs (AMD EPYC)"}, {"method": "r²SCAN0", "program": "our DFT code", "values": {"formation energy": -0.595}, "volume_above_measured_percent": -1.8, "vCPU_hours": 0.86, "longest_run": "Our DFT code, r²SCAN0 relaxation (4 atoms, 7×7×7 k-mesh, 5 steps): 75 s on 16 vCPUs (AMD EPYC)"}, {"method": "r²SCANh", "program": "our DFT code", "values": {"formation energy": -0.462}, "volume_above_measured_percent": -0.6, "vCPU_hours": 1.0, "longest_run": "Our DFT code, r²SCANh single point (4 atoms, 7×7×7 k-mesh, spin-polarised): 74 s on 16 vCPUs (AMD EPYC)"}, {"method": "HSE06, corrected for spin–orbit coupling", "program": "our DFT code", "structure_from": "HSE06", "spin_orbit_shift_from": {"formation energy": "r²SCAN+SOC in our DFT code"}, "values": {"formation energy": -0.539}, "vCPU_hours": 0.053, "longest_run": "Our DFT code, r²SCAN+SOC single point with density of states (4 atoms, 13×13×13 k-mesh): 12 s on 16 vCPUs (Intel Xeon)"}], "the RPA": [{"method": "RPA", "program": "VASP 6.6.1", "structure_from": "r²SCAN", "qualified_as": {"formation energy": "from white Sn"}, "uncertainty_of_the_calculation": {"formation energy": 0.03, "cohesive energy": 0.14}, "notes": ["The RPA's orbitals, r²SCAN's and not PBEsol's, were chosen here partly because they matched measured energies and volumes slightly better, in tests that may have included this crystal."], "values": {"formation energy": -0.44, "cohesive energy": 4.9}}]}, "without_a_value": [{"methods": ["revTPSS in VASP"], "why": "Our set-up doesn't run it."}, {"methods": ["r²SCAN-L in VASP"], "why": "Our set-up doesn't run it."}, {"methods": ["AFQMC on cohesion, on r²SCAN in our DFT code"], "why": "Our set-up doesn't run it: As it's set up here, AFQMC walks closed shells at one k-point, so it takes only an insulator without moments, and this crystal isn't one."}, {"methods": ["diffusion Monte Carlo on cohesion, on r²SCAN in our DFT code"], "why": "Our set-up doesn't run it: As it's set up here, diffusion Monte Carlo takes only an insulator without moments, and this crystal isn't one."}]}